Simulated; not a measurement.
{"formula": "GdRuC2", "space_group": "Cmcm", "property": "relaxed structure and formation energy", "method": {"name": "r²SCAN", "program": "dft", "known_error": "On alloys and other crystals with few anions or none in our tests, it missed measured formation enthalpies by 0.05 eV per atom and volumes by 1.5% on average. Its competing phases and elements may have used one too. Put on one zero, their energies agreed within 0.13 meV per atom in nine of ten, but about one magnetic run in fifty ended in another state."}, "notes": ["A learned potential took the relaxation's first steps, and DFT finished it. No distortion of lower symmetry was looked for, except any that an order of spins or orbitals brings, so the crystal may be unstable against one.", "The hull is built from a list of measured and predicted phases of these elements, in the same method. Most of those were relaxed by a learned potential and then loosely by DFT, which in a few left the potential's cell as it was.", "In our tests the cohesive energies of 22 transition metals missed by 0.4 eV per atom on average, and a compound carries its elements' errors in proportion.", "The states at the Fermi level are averaged over about 0.1 eV.", "r²SCAN can choose the wrong magnetic order in a metal."], "caution": "Some of these results are doubtful; see the notes after them.", "values": {"formation_energy_eV_per_atom": -0.27, "energy_above_hull_meV_per_atom": 32, "cohesive_energy_eV_per_atom": 6.66, "band_gap_eV": 0.0, "states_at_fermi_level_per_eV_per_atom": 0.47, "unenhanced_sommerfeld_coefficient_mJ_per_K2_per_mol_of_atoms": 1.1, "density_g_per_cm3": 8.89, "volume_Å3_per_atom": 13.18, "magnetic_order": "ferrimagnetic", "kind_of_order_is_decided_in_this_method": false, "net_moment_μB_per_formula_unit": 6.85, "dimensions_of_bonding": 3, "is_polar": false, "nearest_neighbours_Å": {"C–C": 1.37, "Ru–C": 2.14, "Gd–C": 2.58}, "neighbours": {"Gd": "8 C (2 at 2.58, 2 at 2.63 and 4 at 2.84 Å), 6 Ru (4 at 3.05 and 2 at 3.23 Å) and 4 Gd at 3.62 Å [2 more C at 3.59 Å]", "Ru": "4 C at 2.14 Å, 2 Ru at 2.60 Å and 6 Gd (4 at 3.05 and 2 at 3.23 Å)", "C": "1 C at 1.37 Å, 2 Ru at 2.14 Å and 4 Gd (1 at 2.58, 1 at 2.63 and 2 at 2.84 Å)"}, "lowest_mixture_of_other_formulas": [{"formula": "Gd11Ru12C18", "space_group": "I-43m", "share_of_atoms": 0.788, "formation_energy_eV_per_atom": -0.326, "structure_is_by_analogy": true}, {"formula": "Gd2RuC4", "space_group": "Ibam", "share_of_atoms": 0.135, "formation_energy_eV_per_atom": -0.333, "structure_is_by_analogy": true}, {"formula": "C", "share_of_atoms": 0.077}], "energy_above_that_mixture_meV_per_atom": 32}, "structure": {"cell": {"a": 4.363, "b": 9.297, "c": 5.2}, "sites": [["Gd", "4c", 0, 0.3175, 0.25], ["Ru", "4a", 0, 0, 0], ["C", "8g", 0.1569, 0.5853, 0.25]], "relaxed_in": "r²SCAN", "before_relaxation": {"source": "a calculated one from the Materials Project", "space_group": "Cmcm", "cell": {"a": 4.367, "b": 9.302, "c": 5.2}, "sites": [["Gd", "4c", 0, 0.317, 0.25], ["Ru", "4a", 0, 0, 0], ["C", "8g", 0.1571, 0.585, 0.25]]}}, "notes_on_the_results": {"notes": ["The formation energy is relative to ferromagnetic hcp Gd, hcp Ru and graphite.", "Learned potentials relaxed some other structures of this formula and put them higher, and DFT didn't calculate them, so one may still be lower. The nearest is in space group Amm2, and is estimated to lie about 45 meV per atom higher.", "The relaxed crystal is itself among the listed phases, one from the Materials Project, and the Materials Project or the COD lists a sample in its space group.", "The magnetic order is undecided, since the lowest states are too close to rank with confidence."]}, "run_times": {"relaxation_and_ground_state": ["r²SCAN single point, 6 runs (8 atoms, spin-polarised): from 9 s (96 k-points) to 18 s (576 k-points, light settings) on 4 vCPUs (AMD EPYC), summing to 84 s.", "r²SCAN single point, 11 runs (spin-polarised): from 9 s (8 atoms, 864 k-points, light settings) to 3.1 min (32 atoms, 216 k-points, light settings) on 16 vCPUs (AMD EPYC), summing to 5.7 min.", "r²SCAN relaxation (8 atoms, 384 k-points, spin-polarised, 6 steps): 15 s on 16 vCPUs (AMD EPYC).", "r²SCAN single point with band energies (8 atoms, 864 k-points, bands at 342 k-points, spin-polarised): 21 s on 16 vCPUs (AMD EPYC).", "Together these used 1.8 vCPU-hours."]}}